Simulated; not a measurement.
{"formula": "CsAsSe2", "space_group": "Pbca", "property": "point defect", "of": {"defect": "interstitial H"}, "method": {"name": "HSE06 supercell at one k-point, with the atoms held where r²SCAN+rVV10 left them after a search in PBEsol, and corrected for its size", "program": "VASP 6.6.1, with our DFT code for the band gap and the permittivities, and pydefect 0.10.1 for the correction", "known_error": "Hydrogen's levels were 0.09 eV from measured ones on average in eight semiconductors."}, "notes": ["Charges from +1 to −1 were calculated, in a supercell of 64 atoms whose images lie 11.8 Å apart. There, at one mean-value k-point, away from Γ, VASP relaxed 13 defect structures with PBEsol, and then, with r²SCAN+rVV10, the best at each charge that the defect held. A relaxation stops, often at its first step in the second functional, once it is predicted to gain under 4 meV more in the first or 8 meV in the second, and that gain is counted. One that runs out of steps may have up to 50 meV left. The size correction (after Kumagai and Oba) uses a static permittivity of 6.9 to 9.1 by axis.", "Only its likeliest places were calculated, so a lower one may have been missed. Only the nearest neighbours are listed, so longer bonds may be left out.", "The remaining notes are on the crystal's structure and ground state.", "A real form can lie above another if it is made at high pressure or temperature. DFT can also misrank two forms, as r²SCAN puts rutile above anatase, and hcp Co above bcc.", "The gap in r²SCAN+rVV10 is typically 20 to 30% too narrow, by our tests."], "structure": {"cell": {"a": 6.806, "b": 9.651, "c": 16.533}, "sites": [["Cs", "8c", 0.1352, 0.1953, 0.0767], ["As", "8c", 0.2379, 0.0294, 0.2847], ["Se", "8c", 0.0155, 0.6323, 0.7153], ["Se", "8c", 0.1353, 0.029, 0.4184]], "relaxed_in": "r²SCAN+rVV10", "starting_structure": "a measured one from the Crystallography Open Database"}, "values": {"host_band_gap_eV": 2.0, "stable_charges": [1, -1], "transition_levels": [{"charges": "+1/-1", "above_valence_band_eV": 0.99, "below_conduction_band_eV": 1.01}]}, "ground_state": {"method": "r²SCAN+rVV10", "program": "our DFT code", "energy_above_hull_meV_per_atom": 7, "magnetic_order": "none"}, "notes_on_the_results": {"notes": ["VASP then ran HSE06 on four of the defect's structures and on the perfect cell, with the atoms held. Those are the states that were stable in r²SCAN or might become so, and the hybrid hasn't tested any other charge. The valence-band top is the perfect cell's highest level, moved by r²SCAN's step from its k-point to the true top, and the gap of 2.0 eV is HSE06's by our DFT code.", "As the Fermi level rises through the gap, the defect's charge goes from +1 to −1. (+1/−1) lies 0.99 eV above the valence-band top and 1.01 eV below the conduction-band bottom. It takes more than one electron at once (negative U), and there the charge 0 lies 0.15 eV higher.", "Counting from the valence-band top, the study from r²SCAN+rVV10's energies, in the same gap, has (+1/−1) at 0.88 eV.", "At a charge of +1, it has 1 Se at 1.50 Å. At a charge of −1, it has 1 As at 1.54 Å, and one Se atom has moved 0.7 Å away from it.", "The remaining notes are on the crystal's structure and ground state.", "The crystal lies 7 meV per atom above another structure of this formula, a measured one (COD 2208447) in space group P2_1/c."]}, "run_times": {"this_property": ["Our DFT code, r²SCAN single point (32 atoms, 12 k-points): 24 s on 4 vCPUs (AMD EPYC).", "Our DFT code, r²SCAN single point (32 atoms, 40 k-points): 21 s on 16 vCPUs (AMD EPYC).", "Our DFT code, r²SCAN single point with band energies, 3 runs (32 atoms): from 23 s (12 k-points, bands at 18 k-points) to 31 s (12 k-points, bands at 39 k-points) on 16 vCPUs, summing to 80 s.", "Our DFT code, HSE06 single point with band energies (32 atoms, 6 k-points, bands at 2 k-points): 4.2 min on 32 vCPUs (Intel Xeon).", "Our DFT code, r²SCAN DFPT Γ-point phonons, permittivity and Born charges with their ground state (32 atoms, 18 k-points, further k-points of its own for the field's response): 8.1 min on 16 vCPUs (Intel Xeon).", "pydefect, finite-size charge corrections, 20 runs: 2 to 4 s each on 4 vCPUs (AMD EPYC), summing to 51 s.", "Its runs, timed or not, include those on the perfect crystal, and the semilocal search for the defect's structures."]}}